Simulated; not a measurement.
{"formula": "CaGa3Ge", "space_group": "Cm", "property": "relaxed structure and formation energy", "method": {"name": "r²SCAN", "program": "dft", "known_error": "On alloys and other crystals with few anions or none in our tests, it missed measured formation enthalpies by 0.05 eV per atom and volumes by 1.5% on average. Its competing phases and elements may have used any of our builds. Put on one zero, their energies agreed within 0.13 meV per atom in nine of ten, but about one magnetic run in fifty ended in another state."}, "notes": ["A learned potential took the relaxation's first steps, and DFT finished it. No distortion of lower symmetry was looked for, except any that an order of spins or orbitals brings, so the crystal may be unstable against one.", "The hull is built from a list of measured and predicted phases of these elements, in the same method. Most of those were relaxed by a learned potential and then loosely by DFT, which in a few left the potential's cell as it was.", "The states at the Fermi level are averaged over about 0.1 eV.", "A label such as Ga1 counts that element's sites, in the structure's order.", "The formation energy is relative to fcc Ca, α-Ga and diamond Ge.", "Our list of phases has no other structure of this formula, so none was compared."], "values": {"formation_energy_eV_per_atom": -0.331, "energy_above_hull_meV_per_atom": 84, "cohesive_energy_eV_per_atom": 3.23, "band_gap_eV": 0.0, "states_at_fermi_level_per_eV_per_atom": 0.23, "unenhanced_sommerfeld_coefficient_mJ_per_K2_per_mol_of_atoms": 0.55, "density_g_per_cm3": 5.16, "volume_Å3_per_atom": 20.73, "magnetic_order": "none", "dimensions_of_bonding": 3, "is_polar": true, "nearest_neighbours_Å": {"Ga–Ge": 2.53, "Ga–Ga": 2.54, "Ca–Ge": 3.15}, "neighbours": {"Ca": "4 Ge (1 at 3.15, 2 at 3.16 and 1 at 3.69 Å) and 8 Ga (7 at 3.17 to 3.23 and 1 at 3.65 Å)", "Ga1": "1 Ge at 2.53 Å, 4 Ga (2 at 2.54 and 2 at 2.76 Å) and 4 Ca (2 at 3.17, 1 at 3.23 and 1 at 3.65 Å)", "Ga2": "6 Ga (3 at 2.54 to 2.76 and 3 at 3.21 to 3.25 Å), 2 Ge at 2.54 and 2.96 Å and 2 Ca at 3.20 and 3.21 Å", "Ge": "5 Ga (1 at 2.53, 2 at 2.54 and 2 at 2.96 Å) and 4 Ca (1 at 3.15, 2 at 3.16 and 1 at 3.69 Å)"}, "lowest_mixture_of_other_formulas": [{"formula": "CaGa4", "space_group": "I4/mmm", "share_of_atoms": 0.571, "formation_energy_eV_per_atom": -0.422, "structure_is_from": "the Materials Project"}, {"formula": "CaGa2Ge3", "space_group": "Cmc2_1", "share_of_atoms": 0.343, "formation_energy_eV_per_atom": -0.354, "structure_is_by_analogy": true}, {"formula": "CaGaGe", "space_group": "P6_3/mmc", "share_of_atoms": 0.086, "formation_energy_eV_per_atom": -0.619, "structure_is_from": "the Materials Project"}], "energy_above_that_mixture_meV_per_atom": 84}, "structure": {"cell": {"a": 6.39, "b": 5.8, "c": 5.879, "beta": 107.99}, "sites": [["Ca", "2a", 0, 0, 0], ["Ga", "2a", 0.4005, 0, 0.7735], ["Ga", "4b", 0.0216, 0.22, 0.5077], ["Ge", "2a", 0.6072, 0, 0.2167]], "relaxed_in": "r²SCAN", "before_relaxation": {"source": "a calculated one from the Alexandria database", "space_group": "Cm", "cell": {"a": 6.391, "b": 5.855, "c": 5.996, "beta": 107.68}, "sites": [["Ca", "2a", 0, 0, 0], ["Ga", "2a", 0.3941, 0, 0.7779], ["Ga", "4b", 0.0175, 0.2228, 0.5074], ["Ge", "2a", 0.6151, 0, 0.2188]]}}, "notes_on_the_results": {"notes": ["No moments survive from a start with parallel spins."]}, "run_times": {"relaxation_and_ground_state": ["The learned potential PET-MAD, first guess at the structure, which DFT may not use (5 atoms): 11 s on 4 vCPUs (AMD EPYC).", "r²SCAN single point, 4 runs (5 atoms): from 10 s (320 k-points, light settings) to 27 s (980 k-points) on 4 vCPUs (AMD EPYC), summing to 65 s.", "r²SCAN relaxation, 2 runs (5 atoms): 15 s (400 k-points, 7 steps) and 16 s (980 k-points, 4 steps) on 16 vCPUs (AMD EPYC).", "r²SCAN single point with band energies (5 atoms, 484 k-points, bands at 578 k-points): 10 s on 16 vCPUs (AMD EPYC).", "Together these used 16 vCPU-minutes."]}}